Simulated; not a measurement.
{"formula": "Y3FeC4", "space_group": "Immm", "property": "plasma frequency and Fermi velocity", "method": {"name": "r²SCAN", "program": "The DFT code and BoltzTraP2 26.3.1", "known_error": "In our tests on 28 metals, its plasma frequencies missed the measured ones by 13% in the median and were mostly too high, most of all in the magnets Fe and FeSn, at 1.7 and 2.6 times the measured."}, "notes": ["BoltzTraP2 interpolated the bands from 770 irreducible k-points. The sums over the Fermi surface are at 300 K, without spin–orbit coupling, averaged over magnetic domains. The plasma frequency is Drude's, unscreened. All electrons are taken to have one mean free path λ, which isn't calculated. Correlations that make electrons heavier are left out.", "These are the figures of the magnetic order that is given, and can change much with that order.", "The remaining notes are on the crystal's structure and ground state.", "r²SCAN puts the magnetic metals Cr, Fe and Co too low in energy beside many of their compounds, so one that has been made can seem unstable, most of all where that element is among its competing phases.", "r²SCAN can give a metal moments that are too large, or that the real one lacks, and can choose the wrong order."], "structure": {"cell": {"a": 3.771, "b": 4.562, "c": 12.834}, "sites": [["Y", "2a", 0, 0, 0], ["Y", "4j", 0.5, 0, 0.3141], ["Fe", "2c", 0.5, 0.5, 0], ["C", "8l", 0, 0.3413, 0.3778]], "relaxed_in": "r²SCAN", "starting_structure": "a calculated one from the Alexandria database"}, "values": {"plasma_frequency_eV": 1.95, "rms_fermi_velocity_1e5_m_per_s": 2.64, "resistivity_times_mean_free_path_1e-16_ohm_m2": 40.0, "lowest_plasma_frequency_eV": 1.61, "highest_plasma_frequency_eV": 2.45, "resistivity_times_mean_free_path_along_best_axis_1e-16_ohm_m2": 26.3, "resistivity_times_mean_free_path_along_worst_axis_1e-16_ohm_m2": 59.0}, "ground_state": {"method": "r²SCAN", "program": "dft", "energy_above_hull_meV_per_atom": 120, "magnetic_order": "antiferromagnetic"}, "notes_on_the_results": {"notes": ["The plasma frequency is 2.45 eV along b, 1.68 along a and 1.61 along c, with a root mean square of 1.95. On their own k-mesh, these sums have 0.29 states per eV and atom at the Fermi level.", "The resistivity times λ is 26.3 × 10⁻¹⁶ Ω m² along b, 50.0 along a and 59.0 along c, with a harmonic mean of 40.0."]}, "run_times": {"this_property": ["r²SCAN single point with band energies, 5 runs (16 atoms, 441 k-points, spin-polarised): from 20 s (bands at 111 k-points) to 80 s (bands at 320 k-points) on 16 vCPUs, summing to 3.7 min.", "BoltzTraP2, band interpolation and Boltzmann transport, 3 runs (16 atoms): from 3 s (10 bands, 111 irreducible k-points) to 5 s (12 bands, 770 irreducible k-points) on 4 vCPUs (AMD EPYC), summing to 11 s.", "Together these used 59 vCPU-minutes."]}}